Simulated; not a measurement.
{"formula": "PbUTaS6", "space_group": "P-31c", "property": "effective masses", "method": {"name": "r²SCAN+rVV10 without spin–orbit coupling or phonons, as the bare bands' conductivity masses, averaged over each edge's carriers at 300 K", "program": "The DFT code and BoltzTraP2 26.3.1"}, "notes": ["A carrier's mass is the harmonic mean over directions.", "The distance to the next band is the least at one k-point, among the states within 0.1 eV of the edge.", "The masses are averaged over magnetic domains.", "The moments are held in their order, which a real crystal may have lost at 300 K. Another order, even of nearly the same energy, can halve or double a heavy mass.", "In reality an actinide's 5f bands are much changed by spin–orbit coupling and by correlation, which are left out, so the figures for any edge that is made of them are only a rough guide.", "The remaining notes are on the crystal's structure and ground state.", "A partly filled 5f shell has several states in r²SCAN, and a calculation can end in one that is up to 0.1 eV per atom above the lowest, with another gap and another ranking of the magnetic orders.", "The ground state's moments on uranium are the spins alone, without the orbital moments that spin–orbit coupling brings. The real moments on uranium, and their order, may be quite different, or they may vanish.", "r²SCAN puts the filled 5f levels of uranium too high and the empty ones too low, so the real gap may be much wider than r²SCAN's.", "The ground state's band edges weren't searched for again with spin–orbit coupling, so its gap with that may be too wide. The ground state's two gaps alone don't show whether spin–orbit coupling has inverted the bands.", "With spin–orbit coupling a gap in r²SCAN+rVV10 is usually too narrow, unless the bands are inverted, so it needn't be nearer the real one than the gap without.", "r²SCAN+rVV10 can choose the wrong magnetic order, or give one to a crystal that really has none."], "caution": "Some of these results are doubtful; see the notes after them.", "values": {"electron_mass_mₑ": 7.2, "electron_masses_by_direction_mₑ": {"in the ab plane": 6.3, "along c": 10}, "electron_density_of_states_mass_mₑ": 8.6, "effective_density_of_conduction_states_at_300_K_per_cm3": 6.4e+20, "distance_to_the_next_conduction_band_of_its_spin_eV": 0.0, "hole_mass_mₑ": 0.46, "hole_masses_by_direction_mₑ": {"in the ab plane": 0.5, "along c": 0.41}, "hole_density_of_states_mass_mₑ": 0.45, "effective_density_of_valence_states_at_300_K_per_cm3": 7.7e+18, "distance_to_the_next_valence_band_of_its_spin_eV": 0.4}, "structure": {"cell": {"a": 6.563, "c": 12.145}, "sites": [["Pb", "2b", 0, 0, 0], ["U", "2c", "1/3", "2/3", 0.25], ["Ta", "2d", "2/3", "1/3", 0.25], ["S", "12i", 0.0187, 0.3809, 0.6317]], "relaxed_in": "r²SCAN+rVV10", "starting_structure": "a calculated one from the Alexandria database"}, "ground_state": {"method": "r²SCAN+rVV10", "program": "dft", "energy_above_hull_meV_per_atom": 51, "magnetic_order": "antiferromagnetic"}, "notes_on_the_results": {"notes": ["The gap of these bands, 0.46 eV, is well under HSE06's, 0.96, so their edges may be other states than the real ones, or have other shapes.", "The magnetic cell is twice as large as the crystal's primitive cell. That folds the bands, so the next band can be the same one, brought from another wavevector."], "on_the_method": {"known_error": "We have no test on magnets or on bands as narrow as its electrons', whose masses depend strongly on the functional, and whose real carriers often hop as small polarons."}}, "run_times": {"this_property": ["r²SCAN+rVV10 single point with band energies, 8 runs (36 atoms, 54 k-points, spin-polarised): from 90 s to 5.0 min (both of those: bands at 160 k-points) on 16 vCPUs, summing to 20 min.", "BoltzTraP2, band interpolation and Boltzmann transport (36 atoms, 20 bands, 459 irreducible k-points): 8 s on 4 vCPUs (AMD EPYC).", "Together these used 5.3 vCPU-hours."]}}